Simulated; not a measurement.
{"material": "Pm-3m TmIn₃(110) on Fd-3m YIr₂(110)", "family": "joints between two conductors", "design": {"substrate": "YIr2", "film": "TmIn3", "fit": 1}, "method": "One abrupt interface between two stoichiometric slabs in vacuum, at 0 K, with the film strained to the substrate. Indices are on the axes of each space group's standard setting. Each crystal was relaxed beforehand in r²SCAN+rVV10 in VASP. The learned potential PET-MAD ranked its faces and endings, and with D3 chose the arrangement, and but for magnetic metals and some other magnets set the film's thinning and inner displacements and each slab's far face, which DFT holds as they are. r²SCAN+rVV10 in our DFT code (PAW, 480 eV, dipole correction) relaxed up to 6 Å on each side of the interface, and the same atoms of each slab alone, for up to three pairs of endings. The values are those of the pair with the highest work of separation less the cost of its two cuts, which is the potential's less what the bare slabs gain in DFT.", "check_against_measurements": {"summary": "The works were compared with published values for 30 pairs. The 6 pairs of solid elements, whose values rest on estimated surface energies, were 0.27 J/m² off (root mean square), but the 24 of a metal on a carbide, nitride or boride, mostly measured as liquid drops and then raised by 28% (the median by which the solid metals' calculated surface energies exceed their liquids' measured surface tensions), were 1.3 J/m² too high on average, and their differences hardly beat predicting none (1.15 against 1.26 J/m²). The work functions of 41 faces, nearly all of elements, were 0.31 eV off, and 0.11 eV too low on average. Works between other compounds, and the distance, are unchecked. About a fifth of the library was added after this comparison: most of its magnets, ordered alloys and semimetals, every crystal of over 24 atoms, and those with Pr, Nd or a noble gas.", "properties": {"work of separation": {"bar": "missed, with an error in a change of 1.18 J/m², against a bar of 0.45 and 1.44 for predicting no change", "least_change_taken_as_resolved": "1.45 J/m²"}, "contact potential": {"bar": "missed, with an error in a change of 0.41 eV, against a bar of 0.30 and 0.82 for predicting no change", "least_change_taken_as_resolved": "0.45 eV"}}}, "known_limit": "Where our DFT code holds a lanthanide's 4f shell in the core, it uses pslibrary's PAW files with an added f projector. That projector was set by agreement with VASP, so a repeat in VASP isn't wholly independent.", "warnings": ["The 4f electrons of Tm are held in the core, as for a trivalent atom, by pslibrary's PAW files with an added f projector that was set by agreement with VASP.", "Nothing tests how far the two crystals would react in time, or whether this interface could be grown. Other faces, endings or oxygen contents can give very different values."], "caution": "Some of these results are doubtful; see the notes after them.", "substrate": {"formula": "YIr2", "space_group": "Fd-3m", "lattice_lengths_A": [7.514, 7.514, 7.514], "face": "(110)", "cells_in_the_ending": 1, "outer_planes_before_relaxing": "Ir₂, Y₂Ir₂ at 1.3 Å, Ir₂ at 2.7 Å", "on_the_relaxed_bare_face": "each element's outermost atom lies at a depth of 0.0 Å for Ir and 1.0 Å for Y", "bare_work_function_eV": 4.53}, "film": {"formula": "TmIn3", "space_group": "Pm-3m", "lattice_lengths_A": [4.554, 4.554, 4.554], "face": "(110)", "cells_in_the_ending": 1, "outer_planes_before_relaxing": "TmIn, In₂ at 1.6 Å", "on_the_relaxed_bare_face": "each element's outermost atom lies at a depth of 0.0 Å for In and 0.3 Å for Tm", "note": "The lattice lengths are the unstrained crystal's, and the bare levels the strained film's.", "bare_work_function_eV": 3.5}, "fit": "3 cells of TmIn₃(110) on 2 of YIr₂(110), with [1-11] along [001], in 79.8 Å² and 108 atoms; the film is strained by −4.8% and −4.8% in the plane and +4.7% along its normal", "values": {"work_of_separation_J_per_m2": 3.67, "shortest_distance_across_A": 2.66, "contact_potential_eV": -1.03}, "standard_errors": {}, "definitions": {"work_of_separation_J_per_m2": "The energy to part the interface into two relaxed slabs, with the film still strained.", "shortest_distance_across_A": "The shortest distance between an atom of the substrate and one of the film.", "contact_potential_eV": "The film's work function less the substrate's, on the bare faces that join."}, "search": ["the learned potential PET-MAD, with D3's dispersion, relaxed 48 placings of 6 pairs of endings, and has a work of separation of 3.72 J/m² for this one", "YIr₂ ends, before relaxing and in one cell of its face, in Ir₂, Y₂Ir₂ at 1.3 Å, Ir₂ at 2.7 Å", "TmIn₃ ends, before relaxing and in one cell of its face, in TmIn, In₂ at 1.6 Å", "the potential has no spin, and was given Y in place of Tm"], "other_endings": ["in the same DFT with TmIn₃ ending in In₂, TmIn at 1.6 Å, which ranks 0.28 J/m² behind: contact potential −0.44 eV and work of separation 3.39 J/m², with a bare work function of 4.09 eV for TmIn₃ and In–Ir nearest across (its joined cell's furthest atom, of In, moved 1.10 Å)", "in the same DFT with YIr₂ ending in Ir, Y₂Ir₂ at 1.3 Å, Ir₂ at 2.7 Å (the cut goes through a plane of Ir₂, and leaves it partly filled, with Ir), which ranks 0.74 J/m² behind: contact potential −0.72 eV and work of separation 2.85 J/m², with a bare work function of 4.21 eV for YIr₂ and In–Ir nearest across (its joined cell's furthest atom, of In, moved 0.97 Å)"], "bonding": "shortest distance across 2.66 Å (In–Ir, the film's atom first); contacts within 1.17 times their covalent radii and 0.7 Å of both atoms' shortest: In–Ir 22.5 per nm² at 2.66–3.05 Å, Tm–Ir 15.0 per nm² at 2.68–3.09 Å, In–Y 7.5 per nm² at 3.06–3.55 Å, Tm–Y 3.8 per nm² at 3.19–3.37 Å", "structure": {"cell_A": [[0.0, 7.514, 0.0], [-10.626, 0.0, 0.0], [0.0, 0.0, 38.4]], "symbols": "Y Y Ir Ir Ir Ir Y Y Ir Ir Ir Ir Y Y Ir Ir Ir Ir Y Y Ir Ir Ir Ir Y Y Ir Ir Ir Ir Y Y Ir Ir Ir Ir Y Y Ir Ir Ir Ir Y Y Ir Ir Ir Ir Y Y Ir Ir Ir Ir Y Y Ir Ir Ir Ir In In Tm In In In Tm In In In Tm In In In Tm In In In Tm In In In Tm In In In Tm In In In Tm In In In Tm In In In Tm In In In Tm In In In Tm In", "substrate_atoms": 60, "positions_from_the_learned_potential_A": [[-5.3, 2.04, 6.58], [-2.65, 7.36, 6.58], [-1.32, 4.69, 6.76], [-3.98, 4.7, 6.76], [-2.65, 2.73, 7.73], [-5.31, 6.66, 7.72], [-2.65, 5.63, 9.23], [-5.31, 3.77, 9.23], [-3.98, 0.94, 9.16], [-1.33, 0.94, 9.16], [-5.31, 6.58, 10.45], [-2.65, 2.81, 10.46], [-5.31, 1.88, 11.81], [-2.66, 0.0, 11.81], [-1.33, 4.7, 11.81], [-3.98, 4.7, 11.81], [-2.66, 2.82, 13.14], [-5.31, 6.57, 13.14], [-2.65, 5.62, 14.45], [-5.32, 3.79, 14.42], [-3.98, 0.95, 14.43], [-1.33, 0.93, 14.47], [-5.33, 6.63, 15.82], [-2.63, 2.8, 15.84], [-5.28, 1.91, 16.96], [-2.67, 0.0, 17.04], [-1.31, 4.69, 17.14], [-3.95, 4.74, 17.0], [-2.68, 2.93, 18.57], [-5.4, 6.45, 18.49], [-10.62, 2.04, 6.58], [-7.96, 7.36, 6.58], [-6.63, 4.69, 6.76], [-9.29, 4.7, 6.76], [-7.97, 2.73, 7.73], [-10.62, 6.66, 7.72], [-7.97, 5.63, 9.23], [-10.62, 3.77, 9.23], [-9.29, 0.94, 9.16], [-6.64, 0.94, 9.16], [-10.63, 6.58, 10.45], [-7.97, 2.81, 10.46], [0.0, 1.88, 11.81], [-7.97, 0.0, 11.81], [-6.64, 4.7, 11.81], [-9.3, 4.7, 11.81], [-7.97, 2.82, 13.14], [0.0, 6.57, 13.14], [-7.98, 5.62, 14.46], [-0.0, 3.76, 14.47], [-9.3, 0.93, 14.44], [-6.65, 0.94, 14.43], [-10.61, 6.57, 15.85], [-8.01, 2.76, 15.85], [-10.62, 1.87, 17.06], [-7.97, 0.02, 17.08], [-6.63, 4.65, 16.98], [-9.28, 4.69, 17.12], [-7.83, 2.81, 18.62], [-0.04, 6.57, 18.59], [-3.84, 0.93, 31.82], [-2.0, 3.52, 31.82], [-1.15, 0.97, 29.96], [-2.92, 5.98, 30.21], [-2.01, 3.5, 28.39], [-3.82, 0.94, 28.39], [-2.92, 5.98, 26.64], [-1.15, 0.97, 26.64], [-3.82, 0.95, 24.96], [-2.05, 3.46, 24.97], [-1.08, 0.96, 23.37], [-2.86, 5.88, 23.22], [-2.21, 3.33, 21.55], [-3.72, 0.82, 21.82], [-2.84, 5.69, 19.71], [-1.46, 0.98, 19.9], [-7.38, 3.43, 31.82], [-5.54, 6.02, 31.82], [-4.69, 3.47, 29.96], [-6.46, 0.97, 30.21], [-5.55, 6.01, 28.39], [-7.37, 3.45, 28.39], [-6.46, 0.97, 26.64], [-4.69, 3.48, 26.64], [-7.38, 3.52, 24.97], [-5.59, 5.98, 24.93], [-4.77, 3.43, 23.3], [-6.57, 0.99, 23.23], [-5.52, 5.86, 21.52], [-7.59, 3.38, 21.47], [-6.19, 0.95, 20.11], [-5.22, 3.77, 19.41], [-0.3, 5.94, 31.82], [-9.09, 1.01, 31.82], [-8.23, 5.98, 29.96], [-10.0, 3.47, 30.21], [-9.09, 1.0, 28.39], [-0.28, 5.95, 28.39], [-10.0, 3.48, 26.64], [-8.23, 5.98, 26.64], [-0.22, 5.95, 24.95], [-9.09, 0.99, 24.92], [-8.24, 6.01, 23.16], [-10.06, 3.5, 23.1], [-9.21, 0.88, 20.21], [-0.22, 6.19, 21.5], [-10.44, 3.82, 19.64], [-7.93, 5.65, 19.5]], "relaxed_positions_A": [[-5.3, 2.04, 6.58], [-2.65, 7.36, 6.58], [-1.32, 4.69, 6.76], [-3.98, 4.7, 6.76], [-2.65, 2.73, 7.73], [-5.31, 6.66, 7.72], [-2.65, 5.63, 9.23], [-5.31, 3.77, 9.23], [-3.98, 0.94, 9.16], [-1.33, 0.94, 9.16], [-5.31, 6.58, 10.45], [-2.65, 2.81, 10.46], [-5.31, 1.88, 11.81], [-2.66, 0.0, 11.81], [-1.33, 4.7, 11.81], [-3.98, 4.7, 11.81], [-2.66, 2.82, 13.14], [-5.31, 6.57, 13.14], [-2.65, 5.62, 14.46], [-5.32, 3.79, 14.45], [-3.98, 0.94, 14.43], [-1.32, 0.93, 14.45], [-5.33, 6.62, 15.8], [-2.62, 2.81, 15.8], [-5.29, 1.89, 16.98], [-2.66, 0.02, 17.03], [-1.3, 4.7, 17.11], [-3.94, 4.73, 17.02], [-2.61, 2.93, 18.51], [-5.37, 6.45, 18.51], [-10.62, 2.04, 6.58], [-7.96, 7.36, 6.58], [-6.63, 4.69, 6.76], [-9.29, 4.7, 6.76], [-7.97, 2.73, 7.73], [-10.62, 6.66, 7.72], [-7.97, 5.63, 9.23], [-10.62, 3.77, 9.23], [-9.29, 0.94, 9.16], [-6.64, 0.94, 9.16], [-10.63, 6.58, 10.45], [-7.97, 2.81, 10.46], [0.0, 1.88, 11.81], [-7.97, 0.0, 11.81], [-6.64, 4.7, 11.81], [-9.3, 4.7, 11.81], [-7.97, 2.82, 13.14], [0.0, 6.57, 13.14], [-7.97, 5.62, 14.49], [0.01, 3.77, 14.48], [-9.29, 0.93, 14.44], [-6.64, 0.95, 14.43], [-10.61, 6.57, 15.8], [-8.0, 2.78, 15.81], [-10.59, 1.85, 17.07], [-7.95, 0.02, 17.09], [-6.62, 4.65, 17.03], [-9.27, 4.72, 17.13], [-7.85, 2.81, 18.6], [-0.08, 6.55, 18.54], [-3.86, 0.92, 31.73], [-2.03, 3.51, 31.74], [-1.17, 0.96, 29.88], [-2.94, 5.97, 30.12], [-2.04, 3.5, 28.3], [-3.85, 0.93, 28.3], [-2.94, 5.97, 26.55], [-1.17, 0.96, 26.55], [-3.85, 0.94, 24.89], [-2.05, 3.46, 24.91], [-1.1, 0.96, 23.27], [-2.88, 5.9, 23.17], [-2.24, 3.37, 21.48], [-3.77, 0.88, 21.75], [-2.8, 5.68, 19.62], [-1.47, 0.97, 19.89], [-7.4, 3.42, 31.73], [-5.57, 6.01, 31.74], [-4.71, 3.46, 29.88], [-6.48, 0.96, 30.12], [-5.58, 6.0, 28.3], [-7.39, 3.44, 28.3], [-6.48, 0.96, 26.55], [-4.71, 3.47, 26.55], [-7.41, 3.5, 24.92], [-5.61, 5.97, 24.89], [-4.8, 3.44, 23.26], [-6.59, 0.98, 23.18], [-5.5, 5.87, 21.47], [-7.57, 3.38, 21.44], [-6.26, 0.93, 20.06], [-5.14, 3.69, 19.46], [-0.32, 5.93, 31.73], [-9.11, 1.01, 31.74], [-8.26, 5.97, 29.88], [-10.03, 3.47, 30.12], [-9.12, 0.99, 28.3], [-0.31, 5.94, 28.3], [-10.02, 3.47, 26.55], [-8.25, 5.97, 26.55], [-0.26, 5.95, 24.89], [-9.12, 0.98, 24.86], [-8.25, 6.0, 23.12], [-10.07, 3.48, 23.04], [-9.25, 0.91, 20.22], [-0.21, 6.14, 21.47], [-10.47, 3.82, 19.57], [-7.96, 5.68, 19.53]], "largest_force_eV_per_A": 0.044}, "notes_on_the_results": {"warnings": ["The joined cell has rearranged, moving an atom of In in TmIn₃ by 1.3 Å, and another search could end elsewhere."]}, "run_times": ["structure search with the learned potential PET-MAD and D3 (108 atoms): 237 s on 16 vCPUs (AMD EPYC).", "r²SCAN+rVV10 relaxation of a slab in our DFT code, 7 runs (48 to 108 atoms): 72 to 293 s each on 16 vCPUs (AMD EPYC, Intel Xeon).", "r²SCAN+rVV10 single point of a slab in our DFT code, 7 runs (48 to 108 atoms): 52 to 293 s each on 16 vCPUs (AMD EPYC, Intel Xeon)."]}